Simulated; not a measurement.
{"formula": "Ti3TaRh4", "space_group": "Pmma", "property": "optical response and colour of a metal", "method": {"name": "r²SCAN", "program": "dft", "known_error": "In our tests on 21 metals, its reflectance near 633 nm missed the measured one by 4 percentage points in the median, but by 19 to 28 in copper, TiN and AuAl₂, and in an earlier test by 38 in VN."}, "notes": ["The spectrum is that of independent particles, without local fields or spin–orbit coupling. The free electrons' damping isn't calculated, but taken as 0.1 eV. The transitions between bands are smeared by 0.1 eV, and their lifetimes, which would smooth peaks and dips, are left out.", "A reflectance is a flat surface's at normal incidence, and the colour is that of its mirror reflection in daylight. They and ε are means over polarisations. The film is free-standing and has that mean ε, and the sunlight is AM1.5G. The sphere is far smaller than the wavelength, and a value for a range is a mean over photon energy. The dip is the lowest clear local minimum from 390 to 750 nm, and its place is only rough.", "The lowest plasmon is taken as the first energy at which ε₁ rises through zero with an ε₂ under 2, or under 5 if that zero is sharp. The strongest peak of energy loss can lie far higher. Over 8 eV ε₁ often grazes zero, so the plasmon can be many eV wide, and another zero could have counted. Its energy hasn't been tested against measurement."], "values": {"unscreened_plasma_energy_of_free_electrons_eV": 4.07, "least_unscreened_plasma_energy_over_polarisations_eV": 3.6, "polarisation_of_plasmon_and_onset": "along b", "lowest_plasmon_eV": 10.09, "interband_onset_eV": null, "reflectance_percent": {"450 nm": 49, "550 nm": 51, "633 nm": 56, "650 nm": 56}, "permittivity_at_633_nm": {"ε1": -1.1, "ε2": 22}, "dip_in_reflectance": {"wavelength_nm": 480, "reflectance_percent": 48}, "interband_ε2": {"0.5 eV": 87, "0.75 eV": 65, "1 eV": 43, "1.25 eV": 28, "1.5 eV": 26, "2 eV": 22, "3 eV": 19, "5 eV": 13}, "plasmonic_quality_−ε1/ε2_at_633_nm": 0.05, "colour_CIELAB": {"L*": 77, "a*": 3, "b*": 3, "C*": 4}, "sunlight_absorbed_by_an_opaque_piece_percent": 40, "daylight_through_a_10_nm_film_percent": 23, "width_of_hyperbolic_range_eV": 0.0, "absorption_of_a_small_sphere_in_water_um2_per_um3": {"400 to 700 nm": 12, "700 to 1350 nm": 4.9}, "mean_interband_ε2_from_800_to_2500_nm": 47}, "structure": {"cell": {"a": 8.894, "b": 5.792, "c": 4.675}, "sites": [["Ti", "2a", 0, 0, 0], ["Ti", "2e", 0.25, 0, 0.4312], ["Ti", "2f", 0.25, 0.5, 0.4373], ["Ta", "2b", 0, 0.5, 0], ["Rh", "4h", 0, 0.2491, 0.5], ["Rh", "4k", 0.25, 0.248, 0.9086]], "relaxed_in": "r²SCAN", "starting_structure": "a calculated one from the Alexandria database"}, "ground_state": {"method": "r²SCAN", "program": "dft", "energy_above_hull_meV_per_atom": 61, "magnetic_order": "none"}, "notes_on_the_results": {"notes": ["The free electrons' plasma energy is 4.07 eV (3.6 along a, 4.7 along b and 3.8 along c). The plasmon is given for light polarised along b, where the crystal conducts best. That polarisation's ε₁ first rises through zero at 1.27 eV, but with an ε₂ of 35 that is too damped to count as a plasmon. The lowest zero that is sharp, or has little loss, is the plasmon at 10.09 eV.", "Up to 8 eV, the mean ε₂ of the transitions between bands has a local peak of 22 at 3.6 eV. For light polarised along b, the ε₂ of the transitions between bands is already over 1 at 0.3 eV, the lowest energy that is looked at, so no onset is given. A clear window, in which it stays under 1 just above the plasmon, is looked for only where the plasmon lies under 5 eV.", "At 633 nm, by axis, ε is −2.7 + 24i along a, −2.3 + 27i along b and 1.8 + 16i along c. Depending on the polarisation, it reflects 59% along a, 60% along b and 49% along c, a contrast of 11 points.", "The absorption of a small sphere of it in water has no strong, clear peak between 0.5 and 5 eV, but rises to 40 μm² per μm³ by 5 eV. The sphere's plasmon needs ε₁ near −3.5 and a small ε₂.", "From 3.02 eV to 3.90 eV, ε₁ is negative for one polarisation and positive for another, and that is the widest of several such stretches. But to count as hyperbolic it has to be larger in size than ε₂ in both, and no such range is 0.05 eV wide. Within that stretch it comes nearest at 3.65 eV, where ε is 2.8 + 22i along a, −2.7 + 20i along b and 0.52 + 23i along c."]}, "run_times": {"this_property": ["r²SCAN single point with independent-particle optics (16 atoms, 252 k-points, 126-point k-mesh for the optics, 274 bands, k·p interpolation between the k-points): 3.2 min on 4 vCPUs (AMD EPYC)."]}}